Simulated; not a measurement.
{"material": "amorphous As₃₁Sb₁₅Se₅₄", "family": "chalcogenide glasses", "design": {"Ge": 0, "As": 31, "Sb": 15, "Si": 0, "Ga": 0, "chalcogens": {"Se": 100}}, "nominal_atomic_percent": {"As": 31, "Sb": 15, "Se": 54.0}, "method": "A learned potential (a NEP fitted to r²SCAN-D3) cooled 16 melts of about 400 atoms from 1400 K at 0.5 K/ps in LAMMPS. The melts were cooled under 0.1 GPa, which was then released. The densities and neighbours are the potential's, at 300 K, over the 16 that stayed amorphous. The mean coordination counts an atom's neighbours, which lie within 1.18 times the sum of the covalent radii. The neighbours are counted in the same way. The rest are means over small cells, which the potential quenched faster. r²SCAN-D3 in the DFT code relaxed the atoms without spin, in a cell whose volume the potential had set, and HSE06 was run on the result. A gap lies between a cell's highest filled and lowest empty levels at Γ. The gap without tail states leaves about four orbitals per hundred atoms out of each band. The formation energy is from the elements' crystals, with no correction. The quench is many orders of magnitude faster than any real melt's, and the glass has no hydrogen or pores, so a deposited film may be denser or lighter. This composition may crystallise or unmix when it is really melted. In tests r²SCAN-D3 lowered the potential's resting cells by 20 to 75 meV/atom, so the potential's structures are approximate. No glass with Sb and without Ge was compared with measurements. In such selenides this potential has given Sb four Se at 2.72 Å, where measured Ge–Ga–Sb–Se glasses have three at 2.58 Å, so this network may be its artefact.", "check_against_measurements": {"summary": "This method's density was compared with 44 bulk chalcogenide glasses. It was 5% low on average and 12% low at worst, and a change between any two was off by 4.4% (root mean square). Between like glasses of one series it did no better than keeping the volume of an atom constant. The error follows the composition, for a reason that is unchecked. Ge–As–Se glasses with at most 25% Ge and at least 60% Se were 6 to 10% too light and GeS₂ 12%, while selenides with 33 to 40% Ge were within 2%, glasses with Ga within about 3%, and tellurides 0 to 5% too light. The number density is the same quantity over the known mean mass, so it has the same errors. No deposited film was compared, and nor was any gap, formation energy or coordination number.", "properties": {"density": {"bar": "met", "least_change_taken_as_resolved": "13%"}, "number density": {"bar": "met", "least_change_taken_as_resolved": "13%"}}}, "density_g_per_cm3": {"mean": 4.59, "standard_error": 0.007}, "atoms_per_nm3": {"mean": 32.856, "standard_error": 0.052}, "mean_coordination": {"mean": 2.507, "standard_error": 0.004}, "formation_energy_ev_per_atom": {"mean": -0.067, "standard_error": 0.001}, "r2scan_gap_ev": {"mean": 0.852, "standard_error": 0.159}, "r2scan_gap_without_tail_states_ev": {"mean": 1.582, "standard_error": 0.014}, "hse06_gap_ev": {"mean": 1.198, "standard_error": 0.198}, "hse06_gap_without_tail_states_ev": {"mean": 2.013, "standard_error": 0.017}, "each_glass_density_g_per_cm3": [4.571, 4.558, 4.588, 4.636, 4.586, 4.579, 4.601, 4.612, 4.627, 4.622, 4.607, 4.588, 4.521, 4.606, 4.569, 4.574], "neighbours": {"As": {"As": {"number": 0.877, "distance_angstrom": 2.522}, "Sb": {"number": 0.052, "distance_angstrom": 2.756}, "Se": {"number": 2.084, "distance_angstrom": 2.431}}, "Sb": {"As": {"number": 0.108, "distance_angstrom": 2.756}, "Sb": {"number": 0.006, "distance_angstrom": 3.01}, "Se": {"number": 3.03, "distance_angstrom": 2.653}}, "Se": {"As": {"number": 1.196, "distance_angstrom": 2.431}, "Sb": {"number": 0.842, "distance_angstrom": 2.653}, "Se": {"number": 0.001, "distance_angstrom": 2.379}}}, "small_cells": {"asked": 6, "relaxed": 6, "with_hse06": 6, "whose_relaxation_ended_early": 0, "with_crystalline_order": 0}, "run_times": ["a learned potential's quench at 0.5 K/ps in LAMMPS, 4 melts to a run, 4 runs (400 atoms): 4,752 to 6,638 s each on 4 vCPUs (AMD EPYC, Intel Xeon).", "a learned potential's quench of 6 small cells in LAMMPS (78 atoms): 213 s on 4 vCPUs (AMD EPYC).", "r²SCAN-D3 relaxation, 6 runs (78 to 83 atoms): 299 to 525 s each on 16 vCPUs (Intel Xeon).", "r²SCAN-D3 single point, 6 runs (78 to 83 atoms): 12 to 27 s each on 16 vCPUs (AMD EPYC, Intel Xeon).", "HSE06 single point, 6 runs (78 to 83 atoms): 31 to 94 s each on 16 vCPUs (AMD EPYC, Intel Xeon)."]}